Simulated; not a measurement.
{"formula": "Ni3CoSe8", "space_group": "C2/m", "property": "relaxed structure and formation energy", "method": {"name": "r²SCAN+rVV10", "program": "dft", "known_error": "On layered crystals in our tests, it missed measured formation enthalpies by 0.08 eV per atom and volumes by 1.9% on average. Its competing phases and elements may have used any of our builds. Put on one zero, their energies agreed within 0.13 meV per atom in nine of ten, but about one magnetic run in fifty ended in another state."}, "notes": ["The hull is built from a list of measured and predicted phases of these elements, in the same method. Most of those were relaxed by a learned potential and then loosely by DFT, which in a few left the potential's cell as it was.", "In our tests the cohesive energies of 22 transition metals missed by 0.4 eV per atom on average, and a compound carries its elements' errors in proportion.", "The states at the Fermi level are averaged over about 0.1 eV.", "A label such as Ni1 counts that element's sites, in the structure's order.", "The formation energy is relative to ferromagnetic fcc Ni, ferromagnetic fcc Co (lower in r²SCAN+rVV10 than its usual form) and trigonal Se."], "structure": {"cell": {"a": 12.252, "b": 7.072, "c": 5.007, "beta": 90.22}, "sites": [["Ni", "2a", 0, 0, 0], ["Ni", "4e", 0.25, 0.25, 0], ["Co", "2b", 0, 0.5, 0], ["Se", "4i", 0.1671, 0, 0.2362], ["Se", "4i", 0.3349, 0, 0.7567], ["Se", "8j", 0.0819, 0.253, 0.7566]], "relaxed_in": "r²SCAN+rVV10", "before_relaxation": {"source": "a calculated one from the Alexandria database", "space_group": "C2/m", "cell": {"a": 12.626, "b": 7.135, "c": 5.316, "beta": 101.07}, "sites": [["Ni", "2a", 0, 0, 0], ["Ni", "4e", 0.25, 0.25, 0], ["Co", "2b", 0, 0.5, 0], ["Se", "4i", 0.1854, 0, 0.2259], ["Se", "4i", 0.3176, 0, 0.7743], ["Se", "8j", 0.0626, 0.2529, 0.7689]]}}, "values": {"formation_energy_eV_per_atom": -0.349, "energy_above_hull_meV_per_atom": 1, "cohesive_energy_eV_per_atom": 3.79, "band_gap_eV": 0.0, "states_at_fermi_level_per_eV_per_atom": 0.28, "unenhanced_sommerfeld_coefficient_mJ_per_K2_per_mol_of_atoms": 0.65, "density_g_per_cm3": 6.64, "volume_Å3_per_atom": 18.08, "magnetic_order": "none", "dimensions_of_bonding": 2, "is_polar": false, "nearest_neighbours_Å": {"Co–Se": 2.36, "Ni–Se": 2.36}, "neighbours": {"Ni1": "6 Se (2 at 2.36 and 4 at 2.39 Å) [NiSe₆ octahedron, angles 83 to 97°]", "Ni2": "6 Se (2 at 2.36 and 4 at 2.39 Å) [NiSe₆ octahedron, angles 83 to 97°]", "Co": "6 Se at 2.36 Å [CoSe₆ octahedron, angles 84 to 96°]", "Se1": "3 Ni at 2.36 Å", "Se2": "1 Co at 2.36 Å and 2 Ni at 2.39 Å", "Se3": "1 Co at 2.36 Å and 2 Ni at 2.39 Å"}, "shortest_distances_of_other_pairs_Å": {"Ni–Ni": 3.54, "Ni–Co": 3.54}, "lowest_mixture_of_other_formulas": [{"formula": "NiSe2", "space_group": "Pa-3", "share_of_atoms": 0.75, "formation_energy_eV_per_atom": -0.346, "structure_is_from": "the Materials Project"}, {"formula": "CoSe2", "space_group": "Pnnm", "share_of_atoms": 0.25, "formation_energy_eV_per_atom": -0.363, "structure_is_from": "the Materials Project"}], "energy_above_that_mixture_meV_per_atom": 1}, "notes_on_the_results": {"notes": ["DFT reaches this structure both by itself and after a learned potential has taken the relaxation's first steps. No distortion of lower symmetry was looked for, except any that an order of spins or orbitals brings, so the crystal may be unstable against one.", "The crystal's structure is within 0.1 Å of space group P-3m1.", "Through its 6 Se, each Ni shares edges with 4 Ni and 2 Co. Through its 6 Se, Co shares edges with 6 Ni.", "The strongest bonds, judged by their lengths, form layers, and the shortest contact between those is Se–Se at 3.25 Å.", "No other structure of this formula was found to lie lower.", "No lower state came from starting with parallel or opposed spins."]}, "run_times": {"relaxation_and_ground_state": ["The learned potential PET-OMat, first guess at the structure, which DFT may not use (12 atoms): 9 s on 4 vCPUs (AMD EPYC).", "r²SCAN+rVV10 single point, 2 runs (12 atoms, 48 k-points, spin-polarised): 24 to 27 s each on 4 vCPUs (AMD EPYC).", "r²SCAN+rVV10 single point, 19 runs (light settings): from 7 s (12 atoms, 192 k-points) to 50 s (24 atoms, 96 k-points, spin-polarised) on 16 vCPUs (AMD EPYC), summing to 6.3 min.", "r²SCAN+rVV10 relaxation, 6 runs (12 atoms): from 12 s (72 k-points, 5 steps) to 49 s (189 k-points, spin-polarised, 8 steps) on 16 vCPUs (AMD EPYC), summing to 2.5 min.", "r²SCAN+rVV10 single point with band energies (12 atoms, 192 k-points, bands at 268 k-points): 22 s on 16 vCPUs (AMD EPYC).", "Together these used 2.5 vCPU-hours."]}}